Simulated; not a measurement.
{"material": "amorphous SiO₂/largely crystalline HfO₂ with an oxide layer of 50% Tb and 50% Ti", "family": "dipole layers between amorphous silica and largely crystalline hafnia", "design": {"dopant": "Tb", "codopant": "Ti", "share": 50}, "added_cations_1e14_per_cm2": {"Tb": 3.63, "Ti": 3.63}, "method": "Learned potentials made this structure. NEP89 quenched the two films, and PET-MAD relaxed them, and then, with every mass set to 25 u, melted the middle of the stack at 5000 K, held it at 3200 K for 4.5 ps, cooled it to 1400 K in 9 ps and then to 100 K, and relaxed it. r²SCAN in our DFT code at 500 eV (PAW, Γ point, dipole correction) then relaxed it for up to 12 steps, towards 0.12 eV/Å. Atoms tagged 0 stayed where the potentials put them, and those tagged 2 moved as one body. The undoped stacks' and crystalline oxides' values were calculated beforehand in our DFT code, with the same PAW files. A threshold shift is the vacuum step of a blank, which is the same stack with a layer of HfO₂, less this stack's. The learned potential is poor for open 4f shells, so it melted Y in place of Tb, and only the DFT relaxation tells the two apart. There Tb is trivalent, with its 4f electrons held in the core, so their levels are left out of the gap.", "check_against_measurements": "This method missed its check: for six elements, differences between mean shifts were 0.32 V off, where 0.25 was allowed and predicting no change gives 0.44. That supports a large change's direction, and not its size. The other quantities are unchecked. No measured shift was compared for Tb. Measured with Ti alone, in other stacks: about +0.25 V for 1 nm of its oxide (Maeng et al., Applied Physics Letters 96, 082905, 2010).", "limits": "There is no silicon channel, gate metal or fixed charge, and the layer was put at the interface by hand. The potentials have no explicit long-range electrostatics. PET-MAD's energies favour large dipoles more than r²SCAN's do, so it probably exaggerates differences between layers. The slab's free faces can set its gap. The melt's height is fixed by an assumed volume for each oxide, which the added thickness mostly repeats.", "note": "This is one small glass. Its step scatters from glass to glass by 0.6 to 1.2 V, depending on the layer, so only the mean of many is a prediction. A state's shares are as our DFT code divides it among the atoms, and another division would give other shares.", "caution": "Some of these results are doubtful; see the notes after them.", "zero_of_the_shifts": "The blank only adds HfO₂ to HfO₂, which should shift nothing, yet its vacuum step lies 0.26 ± 0.05 V from that of the stack with no layer, for an unknown cause. So the zero of these shifts is unsure by about that much, and those from the blank were mostly more negative than the measured ones. This layer's mean shift is negative from the blank and positive from the stack with no layer, so the calculation doesn't show which way it moves a threshold.", "threshold_shift_of_all_cells_V": {"mean": -0.234, "standard_error": 0.068, "cells": 128, "mean_from_the_stack_with_no_layer": 0.031}, "r2SCAN": {"vacuum_step_hafnia_less_silica_eV": -1.776, "slab_gap_eV": 3.938, "highest_filled_state_shares": {"O": 0.93, "Si": 0.02, "Hf": 0.01, "Tb": 0.01, "Ti": 0.04}, "lowest_empty_state_shares": {"O": 0.21, "Si": 0.01, "Hf": 0.01, "Tb": 0.02, "Ti": 0.75}, "threshold_shift_V": 0.149, "largest_force_left_eV_per_angstrom": 0.113, "dopants": {"Tb": {"effective_coordination_number": 5.66, "oxygen_bond_angstrom": 2.295, "share_of_its_oxygens_on_Si": 0.45, "share_of_its_oxygens_on_Hf": 0.5}, "Ti": {"effective_coordination_number": 3.8, "oxygen_bond_angstrom": 1.819, "share_of_its_oxygens_on_Si": 0.47, "share_of_its_oxygens_on_Hf": 0.27}}, "Si_O_Si_bridges": 41, "oxygens_on_one_Si": 14, "O_O_bonds": 0}, "structure_from_the_learned_potentials": {"cell_angstrom": [10.5, 10.5, 29.0], "elements": "O O O Si O Si Si Si O O O O O O Si O Si Si O O O O O O Si O Si O O Si Si Si O Si O O O Si Si O O O O O O O O Si O O O Si O Si O O O O O O Si O Si O Si O Si O Si O Si O O O O O O O Hf O O O O O O Hf Hf Hf O Hf O Hf O O Hf O O O O O O O O O O Hf O O Hf O O O O Hf O Hf Hf O O O O Hf O Hf O O Hf O O O Hf Hf O O Hf Hf Hf Hf O Hf Hf O O Hf O O Tb O O O O O O O Ti O Tb O O Ti O Tb Tb O Ti Ti", "tags": "1010001111111110011110001100010101011111001110111010111000000010011100001121121121221222111112221212112112221122111122222121122111112122222122211111111111111111111111", "positions_angstrom": [[4.568, 7.78, 11.398], [4.009, 0.845, 5.704], [5.362, 10.183, 12.876], [4.506, 9.771, 5.819], [3.148, 3.468, 6.171], [2.521, 4.906, 6.768], [3.696, 5.039, 9.703], [8.645, 2.981, 9.159], [5.493, 2.34, 13.385], [1.168, 7.757, 9.79], [8.376, 6.23, 14.822], [0.397, 0.164, 11.673], [2.829, 6.013, 10.61], [8.588, 9.58, 12.246], [6.339, 0.95, 13.095], [4.399, 2.02, 8.064], [7.486, 9.611, 6.01], [3.735, 2.026, 9.621], [8.482, 0.749, 20.054], [2.442, 1.13, 10.093], [7.118, 2.475, 9.525], [7.993, 0.663, 5.869], [10.472, 0.589, 6.254], [8.596, 8.468, 5.596], [6.418, 1.153, 10.234], [6.997, 7.56, 10.973], [9.773, 7.464, 6.152], [3.448, 8.718, 5.108], [9.188, 4.302, 8.281], [0.09, 9.611, 15.728], [3.411, 1.947, 6.767], [8.415, 8.215, 11.391], [0.634, 7.739, 5.262], [0.075, 3.878, 11.478], [2.069, 1.305, 7.425], [1.749, 6.047, 15.228], [1.099, 7.127, 12.37], [9.834, 10.434, 12.886], [1.353, 6.573, 10.912], [10.313, 4.33, 13.039], [2.666, 6.396, 6.06], [0.243, 10.16, 8.649], [9.218, 8.43, 10.043], [3.339, 3.52, 10.05], [0.454, 5.203, 10.632], [9.349, 5.873, 6.079], [4.923, 1.606, 10.585], [1.734, 1.13, 11.573], [2.72, 0.658, 12.727], [8.902, 1.745, 8.147], [7.15, 1.113, 11.684], [9.834, 4.478, 6.793], [5.219, 5.453, 10.164], [7.567, 6.424, 13.43], [9.426, 3.124, 10.582], [1.863, 9.152, 6.948], [10.144, 7.732, 7.729], [6.03, 9.548, 5.238], [9.42, 3.087, 5.988], [0.948, 4.583, 6.942], [9.185, 1.55, 6.547], [3.348, 5.159, 8.125], [5.576, 7.033, 10.37], [7.209, 9.273, 7.573], [2.166, 7.961, 5.834], [6.826, 3.907, 15.516], [10.488, 8.573, 9.061], [8.79, 7.033, 12.49], [1.078, 0.036, 7.309], [4.611, 9.432, 7.417], [5.838, 8.989, 8.371], [5.655, 7.423, 8.76], [0.542, 2.394, 18.248], [3.445, 2.107, 18.82], [1.675, 4.223, 23.84], [5.809, 4.141, 20.261], [8.319, 7.63, 19.907], [4.114, 0.714, 23.89], [9.841, 0.66, 18.48], [8.27, 4.222, 19.586], [1.71, 2.477, 21.883], [5.88, 2.507, 18.122], [1.674, 0.723, 23.836], [6.926, 7.718, 23.841], [0.872, 0.687, 20.18], [5.551, 4.218, 22.367], [0.303, 4.22, 22.364], [8.219, 5.966, 23.464], [0.479, 4.204, 20.232], [7.248, 2.413, 19.698], [8.572, 9.486, 18.242], [1.617, 5.912, 19.784], [3.456, 4.71, 17.118], [4.116, 4.216, 23.891], [5.551, 0.716, 22.368], [9.364, 0.719, 23.892], [5.946, 9.466, 18.109], [1.712, 9.468, 21.882], [8.255, 6.217, 17.753], [9.367, 4.218, 23.89], [0.573, 9.415, 18.318], [0.505, 7.698, 20.23], [9.682, 2.471, 22.074], [1.167, 2.673, 11.851], [7.211, 0.671, 14.39], [8.218, 9.466, 23.466], [9.688, 9.471, 22.077], [4.434, 2.466, 22.077], [7.239, 9.494, 19.756], [4.626, 5.206, 14.593], [6.961, 5.969, 21.881], [9.686, 5.969, 22.071], [2.949, 7.416, 19.458], [4.526, 3.986, 18.629], [5.777, 7.783, 20.179], [3.009, 0.299, 14.7], [8.216, 2.468, 23.467], [4.436, 9.465, 22.074], [6.962, 9.463, 21.883], [6.926, 4.22, 23.837], [1.676, 7.717, 23.834], [4.759, 0.722, 18.044], [1.712, 5.965, 21.878], [9.69, 7.739, 18.292], [0.448, 6.033, 18.178], [4.436, 5.966, 22.074], [0.3, 0.722, 22.367], [5.877, 0.714, 20.119], [3.49, 9.758, 18.753], [2.977, 4.393, 19.841], [1.845, 9.283, 19.778], [1.757, 2.605, 19.779], [9.368, 7.716, 23.887], [8.447, 2.154, 17.928], [0.303, 7.717, 22.362], [5.554, 7.716, 22.367], [2.967, 5.965, 23.463], [2.966, 2.468, 23.465], [4.116, 7.715, 23.891], [7.196, 5.93, 19.712], [2.967, 9.465, 23.465], [6.96, 2.467, 21.884], [6.923, 0.717, 23.837], [4.626, 7.937, 18.469], [10.311, 9.4, 14.084], [1.66, 9.928, 15.808], [0.043, 6.803, 14.173], [9.765, 0.371, 16.353], [4.481, 7.281, 16.565], [10.121, 8.13, 16.236], [4.33, 0.746, 16.144], [1.846, 2.109, 14.737], [6.342, 7.44, 13.86], [9.693, 1.398, 13.652], [0.343, 2.822, 14.199], [6.149, 10.142, 9.569], [9.746, 4.166, 17.866], [9.899, 3.387, 15.666], [6.92, 5.038, 12.894], [4.899, 8.476, 13.09], [5.669, 5.867, 18.332], [6.642, 6.142, 16.213], [8.222, 1.915, 15.71], [3.569, 8.789, 14.166], [3.387, 5.914, 15.784], [5.859, 4.003, 13.999]]}, "structure_after_r2SCAN": {"cell_angstrom": [10.5, 10.5, 29.0], "elements": "O O O Si O Si Si Si O O O O O O Si O Si Si O O O O O O Si O Si O O Si Si Si O Si O O O Si Si O O O O O O O O Si O O O Si O Si O O O O O O Si O Si O Si O Si O Si O Si O O O O O O O Hf O O O O O O Hf Hf Hf O Hf O Hf O O Hf O O O O O O O O O O Hf O O Hf O O O O Hf O Hf Hf O O O O Hf O Hf O O Hf O O O Hf Hf O O Hf Hf Hf Hf O Hf Hf O O Hf O O Tb O O O O O O O Ti O Tb O O Ti O Tb Tb O Ti Ti", "tags": "1010001111111110011110001100010101011111001110111010111000000010011100001121121121221222111112221212112112221122111122222121122111112122222122211111111111111111111111", "positions_angstrom": [[4.578, 7.656, 11.344], [4.009, 0.845, 5.704], [5.32, 9.961, 12.837], [4.506, 9.771, 5.819], [3.148, 3.468, 6.171], [2.521, 4.906, 6.768], [3.706, 4.977, 9.683], [8.656, 2.974, 9.16], [5.441, 2.049, 13.347], [1.16, 7.707, 9.777], [8.447, 5.929, 14.66], [0.378, 0.019, 11.565], [2.868, 5.974, 10.581], [8.573, 9.428, 12.231], [6.331, 0.694, 13.051], [4.399, 2.02, 8.064], [7.486, 9.611, 6.01], [3.734, 1.988, 9.609], [8.599, 0.24, 19.9], [2.468, 1.037, 10.038], [7.135, 2.47, 9.561], [7.993, 0.663, 5.869], [10.472, 0.589, 6.254], [8.596, 8.468, 5.596], [6.416, 1.132, 10.224], [7.013, 7.436, 10.939], [9.773, 7.464, 6.152], [3.448, 8.718, 5.108], [9.188, 4.302, 8.281], [0.177, 9.268, 15.572], [3.411, 1.947, 6.767], [8.433, 8.082, 11.346], [0.634, 7.739, 5.262], [0.148, 3.766, 11.446], [2.069, 1.305, 7.425], [1.829, 5.526, 15.096], [1.162, 7.026, 12.34], [9.865, 10.243, 12.815], [1.387, 6.505, 10.874], [10.388, 4.193, 13.009], [2.666, 6.396, 6.06], [0.243, 10.16, 8.649], [9.206, 8.393, 10.002], [3.283, 3.473, 10.028], [0.527, 5.1, 10.615], [9.349, 5.873, 6.079], [4.933, 1.626, 10.585], [1.733, 0.959, 11.498], [2.708, 0.412, 12.621], [8.902, 1.745, 8.147], [7.143, 0.969, 11.662], [9.834, 4.478, 6.793], [5.249, 5.358, 10.102], [7.645, 6.18, 13.278], [9.475, 3.053, 10.562], [1.863, 9.152, 6.948], [10.144, 7.732, 7.729], [6.03, 9.548, 5.238], [9.42, 3.087, 5.988], [0.948, 4.583, 6.942], [9.185, 1.55, 6.547], [3.348, 5.159, 8.125], [5.597, 6.938, 10.32], [7.209, 9.273, 7.573], [2.166, 7.961, 5.834], [6.884, 3.606, 15.31], [10.497, 8.564, 9.057], [8.855, 6.849, 12.365], [1.078, 0.036, 7.309], [4.611, 9.432, 7.417], [5.838, 8.989, 8.371], [5.655, 7.423, 8.76], [0.711, 1.876, 18.074], [3.62, 1.593, 18.684], [1.821, 3.698, 23.66], [5.916, 3.603, 20.072], [8.458, 7.136, 19.745], [4.26, 0.189, 23.71], [9.964, 0.182, 18.332], [8.384, 3.739, 19.492], [1.856, 1.952, 21.703], [6.046, 1.974, 17.913], [1.82, 0.198, 23.656], [7.073, 7.193, 23.661], [1.001, 0.182, 20.016], [5.698, 3.693, 22.187], [0.449, 3.695, 22.184], [8.366, 5.442, 23.284], [0.614, 3.699, 20.033], [7.367, 1.916, 19.537], [8.696, 8.995, 18.081], [1.745, 5.426, 19.606], [3.725, 4.1, 16.782], [4.263, 3.691, 23.711], [5.697, 0.191, 22.188], [9.51, 0.194, 23.712], [6.074, 8.931, 17.931], [1.858, 8.943, 21.702], [8.382, 5.73, 17.609], [9.513, 3.693, 23.71], [0.698, 8.933, 18.148], [0.626, 7.202, 20.058], [9.829, 1.946, 21.894], [1.184, 2.506, 11.837], [7.232, 0.373, 14.309], [8.364, 8.941, 23.286], [9.834, 8.946, 21.897], [4.581, 1.941, 21.897], [7.367, 8.988, 19.58], [4.708, 4.932, 14.292], [7.108, 5.444, 21.701], [9.832, 5.444, 21.891], [3.07, 6.92, 19.304], [4.683, 3.46, 18.392], [5.911, 7.261, 20.016], [3.074, -0.018, 14.559], [8.363, 1.943, 23.287], [4.582, 8.94, 21.894], [7.109, 8.938, 21.703], [7.072, 3.695, 23.657], [1.822, 7.192, 23.654], [4.893, 0.203, 17.871], [1.859, 5.44, 21.698], [9.819, 7.265, 18.113], [0.607, 5.588, 17.992], [4.583, 5.441, 21.894], [0.447, 0.197, 22.187], [6.001, 0.197, 19.95], [3.621, 9.247, 18.589], [3.09, 3.915, 19.529], [1.966, 8.782, 19.595], [1.916, 2.093, 19.588], [9.514, 7.192, 23.707], [8.602, 1.721, 17.836], [0.45, 7.192, 22.182], [5.701, 7.191, 22.187], [3.114, 5.44, 23.283], [3.112, 1.943, 23.286], [4.262, 7.19, 23.711], [7.318, 5.448, 19.538], [3.114, 8.94, 23.285], [7.106, 1.942, 21.704], [7.07, 0.192, 23.657], [4.736, 7.428, 18.315], [10.394, 9.176, 13.942], [1.733, 9.632, 15.689], [0.128, 6.427, 14.085], [9.808, -0.029, 16.237], [4.546, 6.793, 16.418], [10.254, 7.755, 16.049], [4.421, 0.322, 16.0], [1.896, 1.83, 14.67], [6.413, 7.159, 13.761], [9.725, 1.194, 13.608], [0.438, 2.597, 14.127], [6.118, 10.134, 9.56], [9.898, 3.701, 17.816], [9.978, 3.104, 15.595], [7.036, 4.789, 12.7], [4.953, 8.216, 13.049], [5.779, 5.378, 18.175], [6.735, 5.74, 16.052], [8.296, 1.616, 15.604], [3.599, 8.479, 14.1], [3.489, 5.431, 15.596], [5.943, 3.728, 13.766]]}, "notes_on_the_results": {"known_limit": "Where our DFT code holds a lanthanide's 4f shell in the core, it uses pslibrary's PAW files with an added f projector. That projector was set by agreement with VASP, so a repeat in VASP isn't wholly independent. "}, "run_times": ["melt and quench of 2 cells with the learned potential PET-MAD, 64 runs (166 atoms): 2,041 to 7,983 s each on 4 vCPUs (AMD EPYC, Intel Xeon).", "r²SCAN relaxation in our DFT code, 128 runs (166 atoms): 125 to 1,268 s each on 16 vCPUs (AMD EPYC, Intel Xeon).", "HSE06 single point in our DFT code, 4 runs (166 atoms): 578 to 921 s each on 16 vCPUs (AMD EPYC, Intel Xeon)."]}